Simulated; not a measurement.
{"property": "core-level binding energies and their shifts (XPS)", "surface": "bare β-Si₃N₄(10-10)", "species": "HCl (hydrogen chloride), adsorbed whole. Its Cl is bonded to 1 Si of the surface.", "structure_from": "r²SCAN+rVV10 in our DFT code relaxed it, after a search with a learned potential. It's the lowest structure found in which the adsorbate stays whole, but the search also met a lower product of a reaction. In that functional it lies at -0.66 eV from the clean slab and the free adsorbate.", "series": ["Core levels after adsorption of the hydrides of Si, P, S and Cl on bare β-Si₃N₄(10-10), changing the element", "Core levels after adsorption of the hydrogen halides on bare β-Si₃N₄(10-10), changing the halogen"], "slab": "The slab was cut from the bulk crystal, with six planes of Si. Its lowest layers are held at the bulk's places, and their cut bonds are capped with H. Its top was annealed with the learned potential PET-MAD-S 1.6, and r²SCAN+rVV10 then chose among several forms. Here its cell has 36 Si, 48 N, 13 H and Cl in all, on 1.32 nm², which makes 0.76 of the added species per nm². This is the cleaved face, on which half of the threefold Si atoms have sunk towards a fourth N. It has states in the gap.", "definition": "A binding energy is the energy that takes one electron out of that atom's core shell, with the other electrons relaxed and the nuclei held, as in the main line of an X-ray photoelectron spectrum (XPS). It counts from the clean face's vacuum level, with the substrate's own lines held where they are on the clean face, as spectra are aligned in practice. A measured spectrum counts from the sample's Fermi level, and so lies several eV lower, so it's the distances between the lines here, the substrate's included, that compare with one. A shift is this line less the other, so that a positive one is a higher binding energy. Its initial-state part is the change in the depth of the shell's Kohn–Sham level without a hole, and its final-state part is the rest, which is negative where the hole is better screened. Satellites, multiplets and vibrations are left out.", "method": "Plane-wave PAW DFT in VASP 6.6.1, in r²SCAN, HSE06 and PBEsol, all on that one structure, with a cutoff of 450 eV, real-space projectors, Gaussian smearing of 0.05 eV, the Γ point, and the Coulomb kernel cut off across the vacuum. The PAW files are Si_GW, N_GW, H and Cl_GW. Each energy is the difference of two self-consistent total energies, with and without the hole (ΔSCF). The hole is spherical and has no spin, and the rest of the core is frozen. The runs have no spin. The electron leaves the slab. Our own classical correction turns the thin slab, with a hole in every cell, into a thick solid with one hole. It treats the hole as a charge in a layered dielectric (after Komsa and Pasquarello, Phys. Rev. Lett. 110, 095505, 2013), whose permittivity is the slab's own answer to a field in r²SCAN. With a hole the bands' fillings are held, with few or no empty bands, so VASP's warnings of too few bands and of their order are expected. The energy is minimised until a step gains under 3 meV, or for at most 16 steps (twice, if those still gain over 30), in PBEsol from the ground state's orbitals, and then in each other functional from the last one's. That aims at the state which grows out of the ground state, though where the hole pulls an empty level down, electrons can drift into it. Charges are Bader's, from critic2, and count the hole's own. They're only a rough guide to a shift, since a hole makes its atom's basin swell, and the border between two atoms of one element moves easily. So a species' gain of Bader electrons overstates what the hole draws from the slab, most of all where its atom is bonded to the surface. A bond here is a distance within about 0.4 Å of the sum of two covalent radii.", "scale": "The calculation gives only differences, so each functional is made to match one measured line of each element, which no shift depends on: Cl 2p3/2 at 207.39 eV in HCl gas (as given by Beach, 1985); Si 2p3/2 at 107.1 eV in SiH4 gas (our estimate from the 107.3 eV that Ozaki et al., 2016 give for Si 2p, which we take for the doublet's centre); N 1s at 405.52 eV in NH3 gas (as given by Jana and Herbert, 2023).", "known_errors": "Our lab check was on OH, water and small molecules on oxides, half of them on TiO₂. r²SCAN missed 14 measured shifts between two lines of one element in one sample by 0.30 eV on average, or 11% of their mean size (HSE06 by 0.31 eV and PBEsol by 0.29 eV), and by 1.1 at most, and had the right sign in 14 of the 14 of 0.2 eV or more. It missed 4 distances between lines of unlike elements by 0.34 eV on average, or 0.16% (HSE06 by 0.26 eV and PBEsol by 0.53 eV), and by 0.5 at most. That met our own marks. It had no case like this one, with such a species on this sort of substrate, so these values' errors may be larger. On the molecules by which we chose the PAW files, r²SCAN's shifts differed on average from those of all-electron PySCF, whose whole core relaxes, by 0.09 eV for Cl (3%; 7 molecules; 0.03 eV in the final-state part alone), 0.18 eV for Si (7%; 6 molecules; 0.11 eV in the final-state part alone) and 0.04 eV for N (1%; 8 molecules; 0.02 eV in the final-state part alone). In tests on a few insulators and semiconductors, a line moved by 0.03 eV on average and 0.16 at most with the holes twice as far apart, at the same coverage (21 holes, in PBEsol); by 0.03 eV on average and 0.10 at most with a thicker slab (9 holes, in PBEsol); by 0.01 eV on average and 0.08 at most with a finer k-mesh (15 holes, in PBEsol); by 0.03 eV on average and 0.13 at most with a cutoff of 600 eV and exact projectors (9 holes, in r²SCAN). Between our thin slabs of one compound, the distance of the substrate's own lines from each other varies by up to about 0.4 eV (0.7 in SrTiO₃). No shift of a surface species from a free molecule was checked against measurements, and such a one also has the error of the face's vacuum level. The lines are for this coverage, and include the field of the species in the other cells. In three PBEsol tests outside metals, a quarter of the coverage moved a line by 0.14 to 0.37 eV, or 14 to 27% of the species' change to the vacuum level. A line also depends on its structure: bonds 0.02 Å shorter moved one molecule's Hf 4f by 0.22 eV.", "substrate": {"about": "Its own lines are of a hole on one atom near the clean slab's middle, which is only 2 Å under its outermost atoms, moved by their initial-state shifts to the mean of that element's atoms there.", "binding_energy_eV": {"Si 2p3/2": {"r²SCAN": 107.39, "HSE06": 107.44, "PBEsol": 107.27}, "N 1s": {"r²SCAN": 403.51, "HSE06": 403.59, "PBEsol": 403.66}}, "standard_deviation_of_those_atoms'_levels_in_r²SCAN_eV": {"Si": 0.34, "N": 0.62}, "electronic_permittivity_in_the_slab's_middle_in_r²SCAN": 4.0, "change_of_the_vacuum_level_from_the_clean_face's_in_r²SCAN_eV": -0.62}, "lines": [{"line": "Cl 2p3/2", "atom": "Cl1", "which_is": "Cl in HCl, bonded to H, and to Si of the surface", "atoms_like_it_with_itself": 1, "bond_lengths_ang": {"H": [1.3], "surface Si": [2.48]}, "height_over_the_clean_face's_outermost_heavy_atom_ang": 2.5, "doubt": "Its energy was slow to settle, probably as electrons drifted into a level that the hole pulls down. So every functional's value may include some or all of that transfer, and a measured line may be split, or lie higher. ", "binding_energy_eV": {"r²SCAN": 208.15, "HSE06": 208.25, "PBEsol": 207.98}, "shifts": [{"from": "free HCl's Cl bonded to H", "eV": {"r²SCAN": 0.76, "HSE06": 0.86, "PBEsol": 0.59}, "initial-state_part_in_r²SCAN_eV": 2.89, "final-state_part_in_r²SCAN_eV": -2.13}], "in_r²SCAN": {"bader_charge_without_and_with_the_hole_e": [-0.36, 0.18], "species'_gain_of_bader_electrons_with_the_hole": 0.29, "correction_for_the_hole's_images_already_included_eV": 2.21}}, {"line": "Si 2p3/2", "atom": "Si2", "which_is": "surface Si bonded to 3 N, and to Cl of the species", "atoms_like_it_with_itself": 1, "bond_lengths_ang": {"N": [1.65, 1.66, 1.67], "species Cl": [2.48]}, "height_over_the_clean_face's_outermost_heavy_atom_ang": 0.1, "binding_energy_eV": {"r²SCAN": 108.36, "HSE06": 108.5, "PBEsol": 108.21}, "shifts": [{"from": "the substrate's own line", "eV": {"r²SCAN": 0.97, "HSE06": 1.07, "PBEsol": 0.94}, "initial-state_part_in_r²SCAN_eV": 0.92, "final-state_part_in_r²SCAN_eV": 0.05}], "in_r²SCAN": {"bader_charge_without_and_with_the_hole_e": [3.0, 2.87], "correction_for_the_hole's_images_already_included_eV": 1.93}}], "agreement_of_the_functionals": {"shifts_whose_sign_they_agree_on": 2, "shifts_whose_sign_they_disagree_on": 0, "their_mean_span": "0.20 eV, or 23% of the shifts' mean size"}, "clean_face's_top_atoms'_binding_energies_in_r²SCAN_eV": ["Si bonded to 3 N, 0.1 Å deep: 108.28", "Si bonded to 4 N, 0.7 Å deep: 106.92", "Si bonded to 4 N, 0.6 Å deep: 108.38"], "structure": {"about": "In Å, with z along the outward normal. The atoms with lines are numbered, and the rest of the species and the slab's nearest atoms follow.", "cell_ang": [[11.558, 0.0, 0.0], [-1.572, 11.451, 0.0], [0.0, 0.0, 19.0]], "atoms": ["Cl1 0.00 0.00 0.00", "Si2 0.45 0.52 -2.39", "H -0.83 -0.94 -0.35", "N -0.58 -0.65 -2.94", "N -0.06 2.09 -2.55", "N 2.08 0.23 -2.54", "Si 3.05 1.39 -3.51", "Si 0.97 3.21 -3.51", "Si 2.77 -1.22 -3.09", "Si -1.58 2.58 -3.09", "Si -2.29 -0.39 -3.28", "Si -0.09 -2.31 -3.28", "N 1.85 2.11 -4.56", "N -3.22 -1.48 -2.53", "N -1.03 -3.40 -2.53", "N 1.67 -2.48 -3.05", "N -2.70 1.33 -3.05"]}, "run_times": ["the ground state of a slab in VASP, in PBEsol and then r²SCAN and then HSE06, with its answer to a field (98 atoms): 671 s on 16 vCPUs (AMD EPYC).", "a core hole of a slab in VASP, in PBEsol and then r²SCAN and then HSE06, 2 runs (98 atoms): 273 to 430 s each on 16 vCPUs (AMD EPYC, Intel Xeon)."]}